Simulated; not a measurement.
{"formula": "Cs2AgVS4", "space_group": "Fddd", "property": "relaxed structure and ground state", "method": {"name": "MS2", "program": "VASP 6.6.1", "in_general": "The crystal is relaxed with density functional theory in VASP, a plane-wave PAW code, using MS2, a meta-GGA functional, with spin. DFT starts from a learned potential's guess (PET-MAD or PET-OMat) where that lies near the starting structure, and from the starting structure too where the guess goes far. A few collinear magnetic orders are tried wherever a moment survives, and the relaxation keeps the starting symmetry unless such an order lowers it. All this is at 0 K, for perfectly ordered crystals, without zero-point energy, spin–orbit coupling, a Hubbard U or long-range dispersion forces. VASP gives the energies, forces and stresses, and our own optimiser moves the atoms and the cell, with the stress corrected for the finite cutoff. In our tests, runs on one structure settled in states up to 0.17 eV per atom apart, and volumes were up to 8% too small."}, "structure": {"origin_choice": 2, "cell": {"a": 5.804, "b": 14.186, "c": 24.534}, "sites": [["Cs", "16g", 0.125, 0.125, 0.4461], ["Ag", "8a", 0.125, 0.125, 0.125], ["V", "8b", 0.125, 0.125, 0.625], ["S", "32h", 0.0795, 0.2835, 0.9272]], "relaxed_in": "MS2", "starting_structure": "a measured one from the Crystallography Open Database", "before_relaxation": {"space_group": "Fddd", "origin_choice": 2, "cell": {"a": 5.846, "b": 13.943, "c": 24.241}, "sites": [["Cs", "16g", 0.125, 0.125, 0.446], ["Ag", "8a", 0.125, 0.125, 0.125], ["V", "8b", 0.125, 0.125, 0.625], ["S", "32h", 0.0788, 0.2821, 0.9278]]}}, "values": {"volume_Å3_per_atom": 31.57, "density_g_per_cm3": 3.64, "formation_energy_eV_per_atom": -1.058, "band_gap_eV": 1.71, "least_direct_gap_eV": 1.84, "magnetic_order": "none"}, "measured": ["Measured at an unlisted temperature: a = 5.846 Å, b = 13.943 Å and c = 24.241 Å (Tillinski et al., Zeitschrift für anorganische und allgemeine Chemie, 1998; COD 1509287). The relaxed volume is 2.2% larger. In the measured cell, the relaxed fractional coordinates put every atom within 0.03 Å of its measured place."], "notes_on_the_results": {"notes": ["Relaxed Cs₂AgVS₄: space group Fddd, 16 atoms in the primitive cell, 31.57 Å³ per atom, 3.64 g/cm³", "Neighbours: Cs has 8 S at 3.50 to 3.91 Å. Ag has 4 S at 2.50 Å and 2 V at 2.90 Å [AgS₄ tetrahedron, angles 93 to 118°]. V has 4 S at 2.18 Å and 2 Ag at 2.90 Å [VS₄ tetrahedron, angles 107 to 114°]. S has 1 V at 2.18 Å, 1 Ag at 2.50 Å (V–S–Ag 76°) and 4 Cs at 3.50 to 3.91 Å.", "Formation energy: −1.058 eV per atom, from bcc Cs (space group Im-3m), fcc Ag (space group Fm-3m), bcc V (space group Im-3m) and orthorhombic S₈ (space group Fddd).", "Magnetism: no moments survive from a start with parallel spins.", "Band gap (MS2): 1.71 eV, indirect, from a point near k = (0.51, 0, 0.05) to Γ. The least direct gap is 1.84 eV, at a point near k = (0.49, 0, 0.05). Here k is in the reciprocal axes of the conventional cell."]}, "run_times": {"this_calculation": ["VASP, MS2 single point (16 atoms, 15 k-points, spin-polarised, light settings): 12 min on 4 vCPUs (Intel Xeon).", "VASP, MS2 single point (16 atoms, 48 k-points): 6.6 min on 16 vCPUs (AMD EPYC).", "The learned potential PET-OMat, finite-difference Hessian to precondition DFT's relaxation (16 atoms): 10 s on 4 vCPUs (AMD EPYC).", "VASP, MS2 relaxation (16 atoms, 15 k-points, 3 steps): 13 min on 16 vCPUs (AMD EPYC).", "VASP, MS2 single point with band energies (16 atoms, 20 k-points, bands at 130 k-points): 27 min on 16 vCPUs (AMD EPYC).", "Together these used 13 vCPU-hours."]}}